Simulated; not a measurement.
{"formula": "Cu2Au8Sn", "space_group": "C2/m", "property": "Bader charges", "method": {"name": "r²SCAN, with Bader's analysis of the density", "program": "our DFT code", "known_error": "In our tests on over 100 crystals, our DFT code's and VASP's mean charges of an element differed by 0.01 e in the median, and by about 0.3 e at most, in perchlorates, where our DFT code's match a calculation with all the electrons."}, "notes": ["Sites are numbered by element in the order of the structure's list, and are given only where an element's atoms differ by 0.05 e or more.", "A Bader charge is not an oxidation state: in a salt it's usually smaller, and in an alloy it also counts how the atoms share the space.", "Our own script averages the atoms' charges, and gives any maximum of the density on a bond between two like atoms of a non-metal or metalloid to those atoms.", "Electrons between the atoms, as in an electride, count as an atom's unless the density has a maximum there.", "The values leave out spin–orbit coupling."], "structure": {"cell": {"a": 14.449, "b": 4.113, "c": 6.636, "beta": 108.09}, "sites": [["Cu", "4i", 0.2791, 0, 0.351], ["Au", "4i", 0.1063, 0, 0.4679], ["Au", "4i", 0.1811, 0, 0.9243], ["Au", "4i", 0.3454, 0, 0.7763], ["Au", "4i", 0.455, 0, 0.2785], ["Sn", "2a", 0, 0, 0]], "relaxed_in": "r²SCAN", "starting_structure": "a calculated one from the Alexandria database"}, "values": {"mean_charges_e": {"Cu": 0.42, "Au": -0.21, "Sn": 0.87}, "charges_of_unlike_sites_e": {"Au1": -0.2, "Au2": -0.19, "Au3": -0.26, "Au4": -0.2}, "mean_basin_volumes_Å3": {"Cu": 11.1, "Au": 18.5, "Sn": 16.9}}, "ground_state": {"method": "r²SCAN", "program": "our DFT code", "energy_above_hull_meV_per_atom": 38, "magnetic_order": "none"}, "run_times": {"this_property": ["Our DFT code, r²SCAN single point with Bader charges (11 atoms, 512 k-points): 30 s on 16 vCPUs (Intel Xeon)."]}}